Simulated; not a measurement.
{"formula": "Cs2TiI4F2", "space_group": "C2/m", "property": "spin–orbit splittings at the band edges", "method": {"name": "r²SCAN with spin–orbit coupling", "program": "dft", "known_error": "In our tests on 11 semiconductors with no atom heavier than tellurium, r²SCAN's split-off energies were typically 5% under the measured ones (in Carrier and Wei, arXiv:cond-mat/0403409), while its gaps are usually too narrow, and its spin splittings have had only one test against measurement (Sakano et al., arXiv:1205.3005)."}, "notes": ["The bands, and so the gap, were made self-consistent with spin–orbit coupling, with no atom moved.", "The crystal has an inversion, which with time reversal keeps every level twofold, so no band's spins are split.", "Coordinates of k are in the reciprocal axes of the conventional cell."], "caution": "The crystal's structure or ground state is in some doubt; see the notes after the results.", "structure": {"cell": {"a": 12.815, "b": 8.092, "c": 6.416, "beta": 105.74}, "sites": [["Cs", "4i", 0.3203, 0, 0.6463], ["Ti", "2a", 0, 0, 0], ["I", "8j", 0.0947, 0.2454, 0.8098], ["F", "4i", 0.1194, 0, 0.2349]], "relaxed_in": "r²SCAN+rVV10", "starting_structure": "a calculated one from the Alexandria database"}, "values": {"r²SCAN_gap_without_the_coupling_eV": 0.97, "r²SCAN_gap_with_the_coupling_eV": 0.94, "valence_top_at": "near k = (0.01, 0, −0.5)", "conduction_bottom_at": "zone-boundary point k = (1, 0, −0.5)", "valence_spin_splitting_meV": 0, "valence_spin_splitting_coefficient_α_eV_Å": 0, "conduction_spin_splitting_meV": 0, "conduction_spin_splitting_coefficient_α_eV_Å": 0}, "ground_state": {"method": "r²SCAN+rVV10", "program": "dft", "energy_above_hull_meV_per_atom": 69, "magnetic_order": "none"}, "notes_on_the_results": {"notes": ["Without the coupling, neither edge is a threefold level that lies clear of the other bands, so no split-off energy is given.", "The remaining notes are on the crystal's structure and ground state.", "At its size, the gap in r²SCAN+rVV10 is typically 20 to 40% too narrow, by our tests, and can be under half the real one."]}, "run_times": {"this_property": ["r²SCAN single point, 2 runs (9 atoms): 5 s (30 k-points) and 11 s (126 k-points) on 4 vCPUs (AMD EPYC).", "r²SCAN single point with band energies (9 atoms, 64 k-points, bands at 143 k-points): 7 s on 16 vCPUs (AMD EPYC).", "r²SCAN single point with band energies, 2 runs (9 atoms, 64 k-points): 13 s (bands at 41 k-points) and 14 s (bands at 34 k-points) on 4 vCPUs (AMD EPYC).", "r²SCAN+SOC single point with band energies (9 atoms, 60 k-points, with a search for the band edges over many further k-points): 14 s on 16 vCPUs (AMD EPYC).", "Together these used 8.5 vCPU-minutes."]}}